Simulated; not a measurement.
{"formula": "Ni2Mo3O8", "space_group": "P6_3mc", "property": "a calculation that gave no result", "of": {"calculation": "a slab", "settings": {"faces": 3, "most_electrons": 3000, "hybrid_electrons": 1650, "states": true, "thickness": 12, "hybrid": true}, "face": "(1 0 -1 3)"}, "method": {"name": "a slab, for the crystal as relaxed in r²SCAN+U (U = 2.4 eV on Ni and 2.7 eV on Mo)", "program": "dft"}, "notes": ["Those differ slightly, which adds to the error of any difference between the runs, and can by itself fail a check.", "The remaining notes are on the crystal's structure and ground state.", "A U works against bonds between atoms of Mo or W, and favours moments in their place. There are such bonds in this crystal, whose energy above the hull may therefore be much too high, unless the competing phases have them too.", "In our tests on oxides of divalent Mn or Ni, the gap in r²SCAN with a U was mostly too narrow, by up to 1.8 eV.", "r²SCAN+U can choose the wrong magnetic order, or give one to a crystal that really has none."], "caution": "The crystal's structure or ground state is in some doubt; see the notes after the results.", "structure": {"cell": {"a": 5.745, "c": 9.937}, "sites": [["Ni", "2b", "1/3", "2/3", 0], ["Ni", "2b", "1/3", "2/3", 0.438], ["Mo", "6c", 0.1455, 0.8545, 0.7007], ["O", "2a", 0, 0, 0.0584], ["O", "2b", "1/3", "2/3", 0.8027], ["O", "6c", 0.1691, 0.8309, 0.3165], ["O", "6c", 0.4886, 0.5114, 0.5843]], "relaxed_in": "r²SCAN+U (U = 2.4 eV on Ni and 2.7 eV on Mo)", "starting_structure": "a calculated one from the Materials Cloud three-dimensional crystals database, as copied in the data set Massive Atomic Diversity"}, "ground_state": {"method": "r²SCAN+U", "program": "dft", "energy_above_hull_meV_per_atom": 127, "magnetic_order": "ferromagnetic", "kind_of_order_is_decided_in_this_method": false}, "notes_on_the_results": {"notes": ["The slab of (1 0 -1 3) gave no values. A run needed more time or memory than it was given.", "The remaining notes are on the crystal's structure and ground state.", "The magnetic order is undecided, since the lowest states are too close to rank with confidence."]}, "run_times": {"this_calculation": ["The learned potential PET-OMat, first guess at the structure, which DFT may not use (26 atoms): 16 s on 4 vCPUs (AMD EPYC).", "The learned potential PET-OMat, screening and relaxations of candidate slabs, 9 runs: from 9 s (at most 96 atoms) to 9.6 min (at most 200 atoms, 10 faces) on 16 vCPUs, summing to 25 min.", "r²SCAN+U single point, with its SCF unconverged (78 atoms, 16 k-points, spin-polarised, cell with vacuum): 31 min on 16 vCPUs (AMD EPYC).", "r²SCAN+U single point, with its SCF unconverged, 2 runs (spin-polarised, cell with vacuum): 91 min (156 atoms, 8 k-points) and 7.0 h (78 atoms, 16 k-points) on 32 vCPUs.", "r²SCAN+U single point, 2 runs (spin-polarised, cell with vacuum): 65 min (78 atoms, 16 k-points) and 13 h (156 atoms, 8 k-points) on 32 vCPUs (Intel Xeon).", "r²SCAN+U single point, 3 runs (26 atoms, spin-polarised): from 31 s (48 k-points) to 1.7 min (56 k-points) on 4 vCPUs (AMD EPYC), summing to 3.4 min.", "r²SCAN+U single point, 2 runs (spin-polarised, cell with vacuum): 2.2 min (78 atoms, 12 k-points) and 16 min (156 atoms, 8 k-points) on 16 vCPUs (AMD EPYC).", "r²SCAN+U single point, 4 runs (spin-polarised): from 26 s (26 atoms, 72 k-points) to 22 min (78 atoms, 100 k-points, cell with vacuum) on 16 vCPUs (AMD EPYC), summing to 29 min.", "r²SCAN+U single point (182 atoms, 8 k-points, spin-polarised, cell with vacuum): 20 min on 32 vCPUs (AMD EPYC).", "r²SCAN+U single point (26 atoms, 81 k-points, spin-polarised): 37 s on 4 vCPUs (AMD EPYC).", "r²SCAN+U relaxation in a fixed cell, with its SCF unconverged (78 atoms, 6 k-points, spin-polarised, cell with vacuum): 20 min on 16 vCPUs (AMD EPYC).", "r²SCAN+U relaxation in a fixed cell (78 atoms, 6 k-points, spin-polarised, cell with vacuum, 18 steps): 4.1 h on 32 vCPUs (AMD EPYC).", "r²SCAN+U relaxation in a fixed cell (26 atoms, 60 k-points, spin-polarised, 6 steps): 2.4 min on 16 vCPUs (AMD EPYC).", "r²SCAN+U single point, out of memory (182 atoms, 30 k-points, spin-polarised, cell with vacuum): 1.8 min on 32 vCPUs (Intel Xeon).", "r²SCAN+U relaxation in a fixed cell, 2 runs (spin-polarised): 76 s (26 atoms, 81 k-points, 5 steps) and 34 min (104 atoms, 4 k-points, cell with vacuum, 41 steps) on 16 vCPUs (AMD EPYC).", "r²SCAN+U single point with band energies (26 atoms, 48 k-points, bands at 1 k-point, spin-polarised): 33 s on 4 vCPUs (AMD EPYC).", "HSE06 single point with band energies (26 atoms, 48 k-points, bands at 1 k-point, spin-polarised): 2.5 min on 16 vCPUs (AMD EPYC).", "Together these used 923 vCPU-hours."]}}